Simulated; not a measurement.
{"formula": "C12H16Cl3N8Rh", "space_group": "P-1", "property": "Bader charges", "method": {"name": "r²SCAN+rVV10, with Bader's analysis of the density", "program": "our DFT code", "known_error": "In our tests on over 100 crystals, our DFT code's and VASP's mean charges of an element differed by 0.01 e in the median, and by about 0.3 e at most, in perchlorates, where our DFT code's match a calculation with all the electrons."}, "notes": ["Sites are numbered by element in the order of the structure's list, and are given only where an element's atoms differ by 0.05 e or more.", "A Bader charge is not an oxidation state: in a salt it's usually smaller, and in an alloy it also counts how the atoms share the space.", "Our own script averages the atoms' charges, and gives any maximum of the density on a bond between two like atoms of a non-metal or metalloid to those atoms.", "The remaining notes are on the crystal's structure and ground state.", "In a crystal of molecules, the gap in r²SCAN+rVV10 was typically 35 to 45% narrower than by G₀W₀ in our tests."], "structure": {"cell": {"a": 7.828, "b": 8.283, "c": 14.426, "alpha": 101.93, "beta": 91.58, "gamma": 110.39}, "sites": [["Rh", "1a", 0, 0, 0], ["Rh", "1f", 0.5, 0, 0.5], ["C", "2i", 0.0138, 0.5017, 0.881], ["C", "2i", 0.0299, 0.3902, 0.5796], ["C", "2i", 0.0676, 0.1194, 0.7333], ["C", "2i", 0.0702, 0.5394, 0.3579], ["C", "2i", 0.0979, 0.0205, 0.2941], ["C", "2i", 0.095, 0.771, 0.4726], ["C", "2i", 0.145, 0.0834, 0.212], ["C", "2i", 0.1907, 0.575, 0.926], ["C", "2i", 0.2092, 0.7451, 0.9753], ["C", "2i", 0.3929, 0.7433, 0.7289], ["C", "2i", 0.4014, 0.9114, 0.773], ["C", "2i", 0.4313, 0.7529, 0.6359], ["N", "2i", 0.0162, 0.9872, 0.1393], ["N", "2i", 0.0536, 0.7733, 0.9607], ["N", "2i", 0.0636, 0.3757, 0.0976], ["N", "2i", 0.1115, 0.1359, 0.8262], ["N", "2i", 0.2441, 0.6547, 0.3739], ["N", "2i", 0.2611, 0.7976, 0.4433], ["N", "2i", 0.4406, 0.0105, 0.7081], ["N", "2i", 0.4599, 0.916, 0.624], ["H", "2i", 0.0317, 0.4174, 0.3043], ["H", "2i", 0.0645, 0.6271, 0.1633], ["H", "2i", 0.0752, 0.8687, 0.5289], ["H", "2i", 0.158, 0.2058, 0.6945], ["H", "2i", 0.1731, 0.4471, 0.5718], ["H", "2i", 0.1744, 0.0702, 0.3638], ["H", "2i", 0.1987, 0.3948, 0.1129], ["H", "2i", 0.2304, 0.2152, 0.8676], ["H", "2i", 0.2642, 0.1897, 0.2012], ["H", "2i", 0.295, 0.5172, 0.9236], ["H", "2i", 0.3257, 0.8481, 0.0189], ["H", "2i", 0.3511, 0.6448, 0.3365], ["H", "2i", 0.3699, 0.6312, 0.7603], ["H", "2i", 0.3848, 0.9684, 0.845], ["H", "2i", 0.4439, 0.6543, 0.5776], ["H", "2i", 0.4613, 0.1435, 0.7206], ["Cl", "2i", 0.3149, 0.1689, 0.0154], ["Cl", "2i", 0.3398, 0.1904, 0.5446], ["Cl", "2i", 0.4705, 0.5937, 0.2003]], "relaxed_in": "r²SCAN+rVV10", "starting_structure": "a measured one from the Crystallography Open Database"}, "values": {"mean_charges_e": {"Rh": 1.23, "C": 0.29, "N": -0.8, "H": 0.23, "Cl": -0.63}, "charges_of_unlike_sites_e": {"C1": 0.43, "C2": 0.02, "C3": 0.41, "C4": 0.42, "C5": -0.02, "C6": 0.47, "C7": 0.45, "C8": 0.0, "C9": 0.46, "C10": -0.01, "C11": 0.42, "C12": 0.45, "N1": -0.75, "N2": -0.75, "N3": -0.86, "N4": -0.86, "N5": -0.86, "N6": -0.75, "N7": -0.86, "N8": -0.74, "H1": 0.12, "H2": 0.12, "H3": 0.13, "H4": 0.16, "H5": 0.1, "H6": 0.12, "H7": 0.52, "H8": 0.51, "H9": 0.14, "H10": 0.12, "H11": 0.13, "H12": 0.52, "H13": 0.13, "H14": 0.14, "H15": 0.11, "H16": 0.52, "Cl1": -0.55, "Cl2": -0.56, "Cl3": -0.78}, "mean_basin_volumes_Å3": {"Rh": 12.3, "C": 11.2, "N": 11.5, "H": 5.2, "Cl": 31.5}}, "ground_state": {"method": "r²SCAN+rVV10", "program": "our DFT code", "energy_above_hull_meV_per_atom": 250, "magnetic_order": "none"}, "notes_on_the_results": {"notes": ["The basins leave out 2% of the cell, where the density is under 0.001 electrons per bohr³."]}, "run_times": {"this_property": ["Our DFT code, r²SCAN+rVV10 single point with Bader charges (80 atoms, 48 k-points): 89 s on 16 vCPUs (Intel Xeon)."]}}